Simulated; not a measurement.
{"formula": "K2FeNp3O12", "space_group": "C2/m", "property": "band gap", "method": {"name": "HSE06, without phonons or spin–orbit coupling", "program": "dft", "known_error": "We have no test on such magnets, and in our tests on four magnetic dioxides of actinides HSE06 missed the measured gap by 0.3 eV on average."}, "notes": ["Excitations within a partly filled d shell can absorb light far below this gap.", "Spin–orbit coupling, which is left out, splits a partly filled f shell, and may change this gap markedly.", "Coordinates of k are in the reciprocal axes of the conventional cell.", "The remaining notes are on the crystal's structure and ground state.", "A partly filled 5f shell has several states in r²SCAN, and a calculation can end in one that is up to 0.1 eV per atom above the lowest, with another gap and another ranking of the magnetic orders. An order of the 5f electrons can distort a crystal far more here than it really does: in our tests it strained a cubic one by 3.5%.", "The ground state's moments on neptunium are the spins alone, without the orbital moments that spin–orbit coupling brings. The real moments on neptunium, and their order, may be quite different, or they may vanish.", "r²SCAN puts the filled 5f levels of neptunium too high and the empty ones too low, so the real gap may be much wider than r²SCAN's, as it was by 1.5 to 2 eV in our tests of three dioxides.", "r²SCAN can choose the wrong magnetic order, or give one to a crystal that really has none."], "values": {"band_gap_eV": 2.73, "gap_type": "direct", "valence_top_at": "zone-boundary point k = (1, 0, 0)", "conduction_bottom_at": "zone-boundary point k = (1, 0, 0)", "least_direct_gap_eV": 2.73, "band_gap_with_spin_orbit_eV": null}, "structure": {"cell": {"a": 12.464, "b": 7.766, "c": 7.414, "beta": 120.89}, "sites": [["K", "4i", 0.3915, 0, 0.6845], ["Fe", "2a", 0, 0, 0], ["Np", "2c", 0, 0, 0.5], ["Np", "4e", 0.25, 0.25, 0], ["O", "4i", 0.0575, 0, 0.3059], ["O", "4i", 0.3277, 0, 0.0607], ["O", "8j", 0.1232, 0.1839, 0.0609], ["O", "8j", 0.1273, 0.1896, 0.6724]], "relaxed_in": "r²SCAN", "starting_structure": "a calculated one from the Alexandria database"}, "ground_state": {"method": "r²SCAN", "program": "dft", "energy_above_hull_meV_per_atom": 84, "band_gap_eV": 0.67, "band_gap_with_spin_orbit_eV": 0.46, "magnetic_order": "ferromagnetic"}, "notes_on_the_results": {"notes": ["Both edges belong to the majority spin.", "The conduction bands are as low at the zone-boundary point k = (0.5, 0.5, 0), to within 0.01 eV.", "HSE06 with spin–orbit coupling isn't set up here for magnets. The change that the coupling makes in r²SCAN would leave a gap of 2.51 eV, but what it does to this partly filled shell there needn't hold in HSE06.", "The remaining notes are on the crystal's structure and ground state.", "The crystal's relaxation began in space group R-3m with 18 atoms in the primitive cell, and didn't keep that symmetry."]}, "run_times": {"this_property": ["HSE06 single point with band energies, 2 runs (18 atoms, 3×3×3 k-mesh, bands at 5 k-points, spin-polarised): 4.8 to 5.0 min each on 16 vCPUs.", "PBEsol+U single point, 2 runs (18 atoms, 2×2×2 k-mesh, spin-polarised): 36 to 39 s each on 4 vCPUs (Intel Xeon).", "PBEsol+U search for the lowest filling of the orbitals (18 atoms, 2×2×2 k-mesh, spin-polarised, light settings): 5.5 min on 4 vCPUs (Intel Xeon).", "Together these used 3.1 vCPU-hours."]}}